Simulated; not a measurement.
{"property": "XPS core-level shifts at a defect", "host": "anatase TiO₂", "formula": "TiO2", "space_group": "I4_1/amd", "defect": "Zn on a site of Ti", "symbol": "Zn_Ti(0)", "charge": 0, "series": ["Core-level shifts of Zn in anatase TiO₂", "Core-level shifts of the host's atoms around a guest on a site of Ti in anatase TiO₂"], "method": "Every value is calculated by DFT, and not measured, in the plane-wave PAW program VASP 6.6.1. The cell has 162 sites, on a lattice from r²SCAN in our DFT code, with one mean-value k-point, a cutoff of 410 eV, a finer grid for the density than usual and the PAW files O, Ti_sv and Zn. The start is the lowest state of this charge in an earlier search of many sites, shapes and spins, in r²SCAN and HSE06. Its relaxation is in the meta-GGA r²SCAN, as a closed shell. That state's bonds, charges and core levels are used to choose at most three atoms, within 5.5 Å of the defect. On that structure, r²SCAN, the screened hybrid HSE06 and the GGA PBEsol give each one's binding energy as the difference of two total energies (ΔSCF), without and with a whole core hole. Its electron leaves the cell, the valence electrons relax, and the atoms and the other core electrons are held. The hole has no spin, and there is no spin–orbit coupling. Such an energy holds a constant of the PAW file, so only its shift is given, from a reference in the same supercell. Our own code aligns each cell with the perfect one by its far atoms' core levels, and takes out the potential of a charged defect's images, as Kumagai and Oba's point charges (Phys. Rev. B 89, 195205) in the crystal's calculated static permittivity. Bader charges are from critic2, with the smooth valence density summed in the whole density's basins, so they can differ from all-electron ones. The warm-ups start from neutral atoms' density, which in a charged cell draws a harmless warning from VASP's mixer (BRMIX).", "definitions": "A positive shift is to a higher binding energy. It's that between two peaks of one sample, with one Fermi level, in the limit of few defects. A defect that moves the Fermi level also moves all the peaks together, which isn't counted. A charged defect's own potential is counted, with no screening by free carriers or by a nearby defect of the other sign. The initial-state part is from the Kohn–Sham core level in the ground state, and the screening part is the rest, which is negative where the electrons screen the hole better than at the reference. The final state is the one that an SCF with a closed shell reached, and there are no satellites, widths or intensities. Few atoms lie beside a dilute defect, so a shift doesn't show that its peak could be seen. A small v is a vacancy.", "lab_check": "This method missed its lab check, whose mark was a mean miss of 25%. On 36 shifts of a host's atom with one or two known bonds changed, r²SCAN's mean miss was 0.63 eV, or 56% of the measured shifts' mean size (59% in HSE06 and 52% in PBEsol). Of the 34 that were measured at 0.3 eV or more, it gave 33 the right sign and 1 almost no shift, but it gave the smaller shift of Si–H in silicon the wrong sign. All are lines of O, C, Si, Ge or As, so no metal's line was checked, and none was measured at a lone defect in a bulk crystal. They are of the same bond at a surface, at an interface or in a film, where its strain, screening and charge differ. Our shift was too large in 13 of the 14 where our defect was charged (mostly O–H), and too small in 15 of the 22 where it was neutral. On 6 shifts between two forms of a guest, mostly in heavily doped or implanted samples, r²SCAN's mean miss was 2.55 eV (89%), with every sign right. Most of that miss is from two shifts in SiO₂ between forms of opposite charge, which it made about 2.5 times too large.", "known_error": "In our tests in r²SCAN, a cell about twice as large moved 35 shifts at 16 charged defects by a mean 0.02 eV (1.5% of their mean size) and at most 0.08, and 12 shifts at 6 neutral ones by a mean 0.04 eV (6%) and at most 0.15, at a deep defect in silicon. A cutoff of 600 eV with harder PAW files for the light elements moved 20 shifts by a mean 0.01 eV (0.7%). Like atoms' core levels in the perfect cells differ by up to 0.04 eV, and mostly by under 0.01, so a shift of under 0.1 eV means little. Searching 47 defects again, with three times the random moves, found a state that was over 0.1 eV lower at 5 of their 154 stable charges (3%), all in oxides.", "notes": ["In the search for starts, the same atoms had a lower state as another defect, so this one is metastable."], "lines": [{"line": "Zn 2p", "atom": "Zn1", "which": "the defect's own Zn", "neighbours_in_r²SCAN": "5 O at 1.94 to 2.15 Å", "Bader_charge_in_r²SCAN_e": 1.42, "against": "the line of Zn_Ti(-2) in the same crystal", "shift_eV": {"r²SCAN": 0.47, "HSE06": 0.5, "PBEsol": 0.44}, "agreement_between_methods": "The three methods agree on the sign. They span 0.06 eV, or 13% of their mean size.", "parts_in_r²SCAN_eV": {"initial_state": 0.53, "screening": -0.06}, "alignment_and_images_included_in_r²SCAN_eV": 0.11, "reference_sites_in_r²SCAN": [{"neighbours": "6 O at 2.00 to 2.17 Å", "Bader_charge_e": 1.44}]}, {"line": "O 1s", "atom": "O7", "which": "the O whose bonds the defect changes most, or one of several such, which is on or near a site of its own, 2.6 Å from the nearest part of the defect", "neighbours_in_r²SCAN": "1 O at 1.52 Å and 2 Ti at 1.95 to 1.99 Å", "Bader_charge_in_r²SCAN_e": -0.64, "against": "the line of O in the perfect crystal", "shift_eV": {"r²SCAN": 2.48, "HSE06": 2.67, "PBEsol": 2.33}, "agreement_between_methods": "The three methods agree on the sign. They span 0.34 eV, or 14% of their mean size.", "parts_in_r²SCAN_eV": {"initial_state": 2.2, "screening": 0.28}, "alignment_and_images_included_in_r²SCAN_eV": -0.07, "reference_sites_in_r²SCAN": [{"neighbours": "3 Ti at 1.93 to 1.99 Å", "Bader_charge_e": -1.17}]}, {"line": "Ti 2p", "atom": "Ti11", "which": "of the Ti at and around the defect, the one with the largest initial-state shift, which is on or near a site of its own, 3.2 Å from the nearest part of the defect", "neighbours_in_r²SCAN": "6 O at 1.78 to 2.04 Å", "Bader_charge_in_r²SCAN_e": 2.29, "against": "the line of Ti in the perfect crystal", "shift_eV": {"r²SCAN": -0.34, "HSE06": -0.36, "PBEsol": -0.33}, "agreement_between_methods": "The three methods agree on the sign. They span 0.03 eV, or 9% of their mean size.", "parts_in_r²SCAN_eV": {"initial_state": -0.49, "screening": 0.15}, "alignment_and_images_included_in_r²SCAN_eV": -0.07, "reference_sites_in_r²SCAN": [{"neighbours": "6 O at 1.93 to 1.99 Å", "Bader_charge_e": 2.34}]}], "structure_in_r²SCAN": {"shape": "One Zn lies on a 6-fold site of Ti, with 5 O at 1.94 to 2.15 Å. Of the host's other atoms, these have drawn together: O–O from 2.46 to 1.52 Å. Of the host's other atoms, these have drawn apart: O–Ti from 1.93 to 2.53 Å.", "largest_force_eV_per_Å": 0.03, "nearest_and_most_shifted_atoms": {"columns": "atom, x, y and z (Å from the defect's middle), Bader charge (e), and initial-state shift (eV; O 1s, Ti 2p and Zn 2p) from its own site in the perfect crystal, or for one of the defect's own atoms from its reference", "rows": ["Zn1 0.000 0.000 0.000 +1.42 +0.53", "O2 -1.880 -0.007 0.487 -1.14 -0.25", "O3 0.244 -1.894 -0.427 -1.15 -0.18", "O4 0.242 1.897 -0.430 -1.15 -0.17", "O5 0.089 0.000 2.059 -1.14 -0.07", "O6 0.157 -0.001 -2.148 -1.14 -0.38", "O7 2.481 -0.008 0.772 -0.64 +2.20", "Ti8 0.174 1.845 -2.377 +2.34 -0.23", "Ti9 0.172 -1.843 -2.383 +2.34 -0.23", "Ti10 -1.835 0.003 2.414 +2.34 -0.17", "Ti11 1.773 0.007 2.636 +2.29 -0.49", "Ti12 -3.651 -0.012 0.009 +2.33 -0.28", "Ti13 0.169 -3.703 -0.002 +2.33 -0.19", "Ti14 0.168 3.713 -0.009 +2.33 -0.18", "O15 -1.727 1.906 -2.795 -1.17 +0.01", "O16 -1.729 -1.909 -2.795 -1.17 -0.03", "O17 3.619 0.015 1.774 -0.68 +1.95"]}, "references": {"Zn_Ti(-2)": "One Zn lies on a 6-fold site of Ti, with 6 O at 2.00 to 2.17 Å."}, "primitive_cell_Å": ["-3.7775 0.0000 0.0000", "0.0000 -3.7775 0.0000", "1.8888 1.8888 4.7904"], "supercell_matrix": [[2, -1, 2], [1, -2, -2], [4, 1, 1]], "nearest_image_Å": 12.8}, "run_times": ["r²SCAN relaxation in VASP, with core levels and a triplet's single point, 2 runs (162 atoms): 934 to 2,923 s each on 16 vCPUs (AMD EPYC).", "r²SCAN relaxation of the perfect cell in VASP, with core levels (162 atoms): 379 s on 16 vCPUs (AMD EPYC).", "r²SCAN single point in VASP, and its Bader charges in critic2, 3 runs (162 atoms): 348 to 611 s each on 16 vCPUs (AMD EPYC).", "r²SCAN single points without a core hole and with each, in VASP, from a semilocal warm-up, 4 runs (162 atoms): 546 to 1,539 s each on 16 vCPUs (AMD EPYC).", "HSE06 single point without a core hole, in VASP, from a semilocal warm-up, 3 runs (162 atoms): 1,784 to 2,914 s each on 16 vCPUs (AMD EPYC).", "HSE06 single point with a core hole, in VASP, from a semilocal warm-up, 6 runs (162 atoms): 2,250 to 4,325 s each on 16 vCPUs (AMD EPYC, Intel Xeon).", "PBEsol single points without a core hole and with each, in VASP, from a semilocal warm-up, 4 runs (162 atoms): 265 to 827 s each on 16 vCPUs (AMD EPYC).", "PBEsol single point without a core hole, in VASP, from a semilocal warm-up (162 atoms): 255 s on 16 vCPUs (AMD EPYC)."]}